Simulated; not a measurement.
{"formula": "KPaSe4", "space_group": "Cmme", "property": "orbital make-up of the electronic states", "method": {"name": "r²SCAN+rVV10, with Löwdin's projections of the states", "program": "our DFT code", "known_error": "In our tests on 61 crystals, our DFT code and VASP agreed within 0.05 eV on a centre and 1 point on a share nine times in ten, but another choice of orbitals often changes a share by 10 to 60% of itself, and typically moves a centre by 0.1 eV, or by 0.3 for an early metal's d and 0.7 for a metal's p."}, "notes": ["Our DFT code projects the states on free atoms' orbitals, made orthogonal by Löwdin's method, and our own script averages over energy, so counts and shares are approximate.", "A shell's centre is the mean energy of the middle 80% of its filled states, over all its element's atoms, and its marks are the means around their 10% and 90% points. Its count includes its share of the bonds, so a formally empty shell has one too.", "Energies are from the valence-band top, and states are counted down to −12 eV, or −17 for K 3p, Pa 6d and Se 4p. A shell may have gaps between its marks, so its centre is a mean and needn't be a level. Weight in a distant band can pull a mark far out, and the centre too.", "In reality the 5f states of Pa are much changed by spin–orbit coupling and by correlation, which are left out, so their figures are only a rough guide.", "The shares of the highest filled and the lowest empty state are means over any states that are degenerate with them. Those within 0.3 eV can differ, since a flatter band nearby can outweigh that state.", "The rest of the states lies in shells that aren't named, such as most elements' outer s, or in no orbital, as between the atoms. Most metals' empty p shells aren't projected on, so their neighbours' counts and shares take in part of that weight.", "The d shell of Pa is wide enough to take in part of the neighbours' states, so its weight in the filled states can be too high.", "These states are calculated without spin–orbit coupling, which would split Se 4p.", "The remaining notes are on the crystal's structure and ground state.", "Few compounds of Pa have been made, so a missing competing phase is likelier than usual."], "caution": "The crystal's structure or ground state is in some doubt; see the notes after the results.", "structure": {"cell": {"a": 8.364, "b": 9.933, "c": 8.092}, "sites": [["K", "4a", 0.25, 0, 0], ["Pa", "4b", 0.25, 0, 0.5], ["Se", "8m", 0, 0.0825, 0.2981], ["Se", "8n", 0.1435, 0.25, 0.6938]], "relaxed_in": "r²SCAN+rVV10", "starting_structure": "a calculated one from the Alexandria database"}, "values": {"filled_shells": {"K 3p": {"electrons_per_atom": 6.0, "centre_eV": -14.36, "lower_mark_eV": -14.5, "upper_mark_eV": -14.3}, "Pa 6d": {"electrons_per_atom": 2.8, "centre_eV": null, "lower_mark_eV": null, "upper_mark_eV": -1.8}, "Pa 5f": {"electrons_per_atom": 1.6, "centre_eV": -1.77, "lower_mark_eV": -3.4, "upper_mark_eV": -0.7}, "Se 4p": {"electrons_per_atom": 4.3, "centre_eV": -2.85, "lower_mark_eV": -4.9, "upper_mark_eV": -1.2}}, "shares_within_0.3_eV_of_the_valence_band_top_percent": {"Se 4p": 65, "Pa 5f": 28, "Pa 6d": 4, "the rest": 3}, "shares_within_0.3_eV_of_the_conduction_band_bottom_percent": {"Pa 5f": 83, "Se 4p": 10, "Pa 6d": 4, "the rest": 3}, "shares_of_the_highest_filled_state_percent": {"Se 4p": 64, "Pa 5f": 28, "Pa 6d": 5, "the rest": 2}, "shares_of_the_lowest_empty_state_percent": {"Pa 5f": 75, "Se 4p": 17, "Pa 6d": 4, "the rest": 3}}, "ground_state": {"method": "r²SCAN+rVV10", "program": "our DFT code", "energy_above_hull_meV_per_atom": 22, "magnetic_order": "none"}, "notes_on_the_results": {"notes": ["Part of Pa 6d lies far down, among the s bands, which pull its lower mark down to −12.9 eV, and can pull its centre too, which comes out at −4.69 eV, so neither is given as a value.", "The highest energy at which K 3p holds most of the states is −14.19 eV, and the next band begins 0.95 eV above that.", "The remaining notes are on the crystal's structure and ground state.", "In r²SCAN+rVV10, a gap as narrow as this crystal's is often half the real one, or less."]}, "run_times": {"this_property": ["Our DFT code, r²SCAN+rVV10 single point with density of states (12 atoms, 100 k-points, 567-point k-mesh for the density of states): 50 s on 16 vCPUs (Intel Xeon)."]}}